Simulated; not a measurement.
{"material": "CaBi₂ on ZnO(10-10)", "family": "contacts to zinc oxide and gallium oxide", "design": {"semiconductor": "ZnO", "face": "(10-10)", "contact": "CaBi2"}, "name": "CaBi₂ on ZnO(10-10)", "semiconductor": "ZnO", "semiconductor_face": "(10-10)", "contact": "CaBi2", "contact_structure": "relaxed from COD 7226121", "contact_space_group": "Cmcm", "spin": "none, so any magnetic order is left out", "terminating_element": null, "segregated_element": null, "method": "Periodic cells of alternating semiconductor and contact, each with two interfaces and its own orientation of the contact, which takes the strain. The learned potential PET-MAD chose each cell's endings and arrangement. Our DFT code then relaxed all but the semiconductor's middle in r²SCAN (PAW, 480 eV). A barrier joins r²SCAN's Fermi level to the bulk's HSE06 band edges through the electrostatic potential in that middle, with spin–orbit coupling in the valence edge. It and the interface energy are means of the cell's two interfaces. The interface energy is against the bulk semiconductor and the strained contact, whose strain energy is the learned potential's, at the chemical potentials given, which are in the middle of any range that is left free, and against the pure element for any added atoms. That with no reservoir has each cell at the potentials that favour it least, of those that the two crystals allow. A relaxation has settled once its forces are under 0.12 eV/Å and the next step promises under 0.03 eV, or once they are under 0.35 eV/Å and two steps have gained under 0.03 eV.", "check_against_measurements": {"summary": "This method failed its comparison with measurements on such contacts. Against published electron barriers of 28 contacts on ZnO and β-Ga₂O₃, it was 0.57 eV off (root mean square), and 0.28 eV too low on average. The difference between two contacts was 0.75 eV off, which is worse than the 0.25 eV of predicting none, as it makes barriers vary with the metal far more than measured ones do. Compounds and interface energies are unchecked. That comparison came before the search was made to favour stoichiometric faces, and a rerun of most of its cases was still worse than predicting none. The calculated gaps of ZnO and β-Ga₂O₃ are only 2.50 and 4.19 eV, against a measured 3.35 (as quoted in Allen's thesis, University of Canterbury, 2008) and 4.88 (as quoted by Mock et al., Physical Review B 96, 245205, 2017), so hole barriers are probably too low. So these values are this method's, and aren't known to be a real contact's.", "properties": {}}, "notes": ["every interface is clean and at 0 K; the search lets the outer 3 to 4 Å of each crystal mix, which for a reactive metal can take up most or all of the contact, as that may be only 11 Å thick", "the search is short and can miss the lowest arrangement, and the barriers have no image lowering or band bending", "the k-mesh is shifted to leave out the zone's centre, so states at a band's very edge aren't sampled; a negative barrier means that the Fermi level lies in the band, and its size is rough", "VASP supplied the band edges' small steps from the k-mesh to the true extrema, and the spin–orbit shift", "in choosing the cells, any more or less O than a stoichiometric face has was priced at whichever end of the semiconductor's range of chemical potentials favours it least"], "caution": "Some of these results are doubtful; see the notes after them.", "electron_barrier_eV": -0.11, "hole_barrier_eV": 2.61, "hse06_band_gap_eV": 2.5, "interface_energy_J_per_m2": -0.56, "interface_energy_with_no_reservoir_J_per_m2": 0.19, "values_are": "means over the cells", "cells_without_a_result": 0, "barrier_standard_error_eV": 0.31, "barrier_standard_error_is": "from the difference between a cell's two interfaces", "chemical_potentials_against_the_elements_eV": {"Zn": -1.64, "O": -1.64, "Ca": -0.93, "Bi": -0.46}, "cells": [{"contact_face": "(010)", "contact_strains_percent": [6.9, -2.3], "area_angstrom2": 67.7, "formula": "Bi18Ca14O64Zn63", "electron_barrier_eV": -0.11, "hole_barrier_eV": 2.61, "interface_energy_J_per_m2": -0.56, "rough_electron_barriers_at_the_semiconductors_upper_and_lower_faces_from_the_field_in_its_middle_eV": [0.2, -0.42], "k_mesh": [4, 4, 1], "largest_force_eV_per_angstrom": 0.063, "relaxation_settled": true, "thickest_mixed_layer_angstrom": 1.6, "contact_atoms": 32, "contact_atoms_over_3.6_angstrom_from_the_semiconductors": 17, "structure_from_the_learned_potential": {"lattice_angstrom": [[-6.478, 0.0, 0.0], [-3.239, -10.451, 0.0], [-1.994, -5.786, 37.191]], "species": ["Bi", "Bi", "Bi", "Bi", "Bi", "Bi", "Ca", "Ca", "Ca", "Ca", "Ca", "Zn", "O", "O", "O", "O", "Zn", "Zn", "O", "O", "O", "O", "Zn", "Zn", "Zn", "Zn", "Zn", "Zn", "Zn", "O", "O", "Zn", "O", "O", "O", "O", "O", "O", "Zn", "Zn", "Zn", "Zn", "Zn", "O", "Zn", "O", "Zn", "O", "Zn", "O", "Zn", "O", "Zn", "O", "Zn", "O", "Zn", "O", "Zn", "O", "Zn", "O", "Zn", "O", "Zn", "O", "Zn", "O", "Zn", "O", "Zn", "O", "Zn", "O", "Zn", "O", "Zn", "O", "Zn", "O", "Zn", "O", "Zn", "O", "Zn", "O", "Zn", "O", "Zn", "O", "Zn", "O", "Zn", "O", "Zn", "O", "Zn", "O", "Zn", "O", "Zn", "O", "Zn", "O", "Zn", "O", "Zn", "Zn", "Zn", "Zn", "O", "O", "O", "O", "O", "Zn", "O", "Zn", "Zn", "O", "O", "Zn", "Zn", "O", "Zn", "Zn", "Zn", "O", "O", "O", "O", "Zn", "O", "O", "O", "Zn", "Ca", "Ca", "Ca", "Zn", "Zn", "Bi", "Bi", "Bi", "Bi", "Bi", "Bi", "Ca", "Ca", "Ca", "Bi", "Bi", "Bi", "Bi", "Bi", "Bi", "Ca", "Ca", "Ca"], "cartesian_positions_angstrom": [[-4.408, -6.773, -15.297], [-7.951, -6.263, -14.645], [-1.324, -3.173, -14.818], [-1.66, 0.363, -13.257], [-4.851, 0.372, -13.419], [-5.031, -4.78, -12.891], [-6.478, -2.075, -12.106], [-3.259, -2.22, -12.205], [-6.453, -7.597, -12.115], [-3.268, -7.581, -12.145], [-8.084, -4.961, -10.631], [-4.855, -5.368, -10.256], [-8.104, -7.304, -10.508], [-4.861, -7.456, -10.341], [-1.637, -2.574, -10.586], [-4.855, -2.038, -10.416], [-1.63, 0.321, -10.505], [-4.851, 0.031, -10.511], [-3.325, -4.684, -9.274], [-6.388, -4.691, -9.259], [-3.22, -9.887, -9.442], [-6.503, -9.873, -9.434], [-6.419, -2.726, -9.284], [-6.554, -7.876, -9.251], [-3.279, -2.709, -9.299], [-3.17, -7.887, -9.262], [-3.247, -5.261, -7.401], [-6.472, -5.261, -7.385], [-6.478, -0.029, -7.511], [-6.482, -2.008, -7.509], [-3.236, -2.007, -7.514], [-3.242, -0.028, -7.507], [-6.487, -7.251, -7.454], [-3.23, -7.252, -7.464], [-1.623, -4.608, -6.527], [-8.1, -9.86, -6.582], [-4.856, -4.604, -6.502], [-4.859, -9.86, -6.588], [-1.622, -2.629, -6.525], [-4.856, -2.63, -6.52], [-8.1, -7.887, -6.487], [-4.856, -7.885, -6.513], [-1.62, -5.221, -4.634], [-8.097, -7.202, -4.678], [-4.858, -5.233, -4.623], [-4.858, -7.214, -4.69], [-8.097, -10.447, -4.658], [-4.858, -1.973, -4.692], [-4.858, -10.446, -4.663], [-1.619, -1.975, -4.694], [-3.239, -7.831, -3.74], [-3.239, -9.811, -3.74], [-6.478, -7.831, -3.74], [-6.478, -9.811, -3.74], [-6.478, -2.605, -3.74], [-6.478, -4.585, -3.74], [-3.239, -2.605, -3.74], [-3.239, -4.585, -3.74], [-6.478, -5.218, -1.87], [-6.478, -7.198, -1.87], [-3.239, -5.218, -1.87], [-3.239, -7.198, -1.87], [-6.478, -10.444, -1.87], [-3.239, -1.973, -1.87], [-3.239, -10.444, -1.87], [-6.478, -1.973, -1.87], [-8.097, -7.831, -0.935], [-8.097, -9.811, -0.935], [-4.858, -7.831, -0.935], [-4.858, -9.811, -0.935], [-4.858, -2.605, -0.935], [-4.858, -4.585, -0.935], [-1.619, -2.605, -0.935], [-1.619, -4.585, -0.935], [-4.858, -5.218, 0.935], [-4.858, -7.198, 0.935], [-1.619, -5.218, 0.935], [-8.097, -7.198, 0.935], [-4.858, -10.444, 0.935], [-1.619, -1.973, 0.935], [-8.097, -10.444, 0.935], [-4.858, -1.973, 0.935], [-6.478, -7.831, 1.87], [-6.478, -9.811, 1.87], [-3.239, -7.831, 1.87], [-3.239, -9.811, 1.87], [-3.239, -2.605, 1.87], [-3.239, -4.585, 1.87], [-6.478, -2.605, 1.87], [-6.478, -4.585, 1.87], [-3.239, -5.218, 3.74], [-3.239, -7.198, 3.74], [-6.478, -5.218, 3.74], [-6.478, -7.198, 3.74], [-3.239, -10.444, 3.74], [-6.478, -1.973, 3.74], [-6.478, -10.444, 3.74], [-3.239, -1.973, 3.74], [-4.86, -7.826, 4.666], [-4.856, -9.81, 4.666], [-8.095, -7.826, 4.664], [-8.104, -9.806, 4.665], [-1.622, -2.607, 4.661], [-1.615, -4.587, 4.686], [-4.856, -2.617, 4.642], [-4.856, -4.596, 4.685], [-1.615, -0.014, 6.504], [-4.92, -0.006, 6.506], [-4.823, -5.236, 6.537], [-8.061, -5.228, 6.537], [-4.859, -1.984, 6.511], [-8.092, -7.207, 6.549], [-4.857, -7.214, 6.557], [-1.636, -1.998, 6.558], [-6.5, -9.792, 7.367], [-6.469, -2.645, 7.422], [-3.278, -9.83, 7.51], [-3.234, -7.847, 7.462], [-6.478, -7.81, 7.493], [-6.436, -4.632, 7.515], [-3.205, -4.61, 7.492], [-3.268, -2.635, 7.461], [-3.33, -0.048, 9.119], [-6.371, -1.98, 9.254], [-0.054, -0.018, 9.373], [-3.09, -5.266, 9.326], [-6.377, -5.292, 9.362], [-3.202, -7.238, 9.34], [-6.495, -7.268, 9.422], [-3.406, -2.016, 9.355], [-8.117, -9.814, 10.228], [-4.935, -2.745, 10.286], [-1.487, -4.633, 10.302], [-5.056, -10.247, 10.418], [-4.716, -4.729, 10.345], [-8.124, -7.85, 10.3], [-1.58, -2.364, 10.533], [-4.803, -7.984, 10.667], [-3.708, -0.112, 11.906], [-7.997, -4.968, 12.196], [-4.282, -4.93, 12.272], [-2.633, -7.246, 13.194], [-5.59, -2.585, 13.169], [-2.37, -2.805, 13.697], [-5.961, -6.467, 13.886], [-5.248, -9.466, 14.319], [-8.23, -10.089, 15.023], [-3.002, -5.232, 16.186], [-0.27, -2.14, 16.364], [-6.291, -8.46, 17.263], [-6.317, -5.278, 16.864], [-3.489, -1.566, 17.116], [-3.126, -8.418, 17.684], [-1.651, -3.708, 19.221], [-7.891, -10.495, 19.628], [-4.778, -7.219, 20.199], [-4.918, -3.707, 19.584], [-4.632, -10.682, 19.791], [-1.564, -6.858, 20.38]]}, "structure_relaxed_in_r2scan": {"lattice_angstrom": [[-6.478, 0.0, 0.0], [-3.239, -10.451, 0.0], [-1.858, -5.717, 37.312]], "species": ["Bi", "Bi", "Bi", "Bi", "Bi", "Bi", "Ca", "Ca", "Ca", "Ca", "Ca", "Zn", "O", "O", "O", "O", "Zn", "Zn", "O", "O", "O", "O", "Zn", "Zn", "Zn", "Zn", "Zn", "Zn", "Zn", "O", "O", "Zn", "O", "O", "O", "O", "O", "O", "Zn", "Zn", "Zn", "Zn", "Zn", "O", "Zn", "O", "Zn", "O", "Zn", "O", "Zn", "O", "Zn", "O", "Zn", "O", "Zn", "O", "Zn", "O", "Zn", "O", "Zn", "O", "Zn", "O", "Zn", "O", "Zn", "O", "Zn", "O", "Zn", "O", "Zn", "O", "Zn", "O", "Zn", "O", "Zn", "O", "Zn", "O", "Zn", "O", "Zn", "O", "Zn", "O", "Zn", "O", "Zn", "O", "Zn", "O", "Zn", "O", "Zn", "O", "Zn", "O", "Zn", "O", "Zn", "O", "Zn", "Zn", "Zn", "Zn", "O", "O", "O", "O", "O", "Zn", "O", "Zn", "Zn", "O", "O", "Zn", "Zn", "O", "Zn", "Zn", "Zn", "O", "O", "O", "O", "Zn", "O", "O", "O", "Zn", "Ca", "Ca", "Ca", "Zn", "Zn", "Bi", "Bi", "Bi", "Bi", "Bi", "Bi", "Ca", "Ca", "Ca", "Bi", "Bi", "Bi", "Bi", "Bi", "Bi", "Ca", "Ca", "Ca"], "cartesian_positions_angstrom": [[-4.521, -6.869, -15.421], [-7.985, -6.448, -14.896], [-1.349, -3.309, -14.816], [-1.632, 0.363, -13.261], [-4.844, 0.362, -13.409], [-4.953, -4.746, -12.905], [-6.466, -2.119, -12.099], [-3.232, -2.217, -12.194], [-6.459, -7.525, -12.177], [-3.266, -7.506, -12.2], [-8.075, -4.936, -10.596], [-4.858, -5.313, -10.285], [-8.097, -7.273, -10.528], [-4.855, -7.412, -10.369], [-1.62, -2.558, -10.544], [-4.85, -2.002, -10.396], [-1.621, 0.373, -10.531], [-4.843, 0.058, -10.519], [-3.328, -4.662, -9.254], [-6.377, -4.663, -9.23], [-3.215, -9.849, -9.445], [-6.494, -9.837, -9.435], [-6.41, -2.704, -9.277], [-6.535, -7.844, -9.289], [-3.285, -2.694, -9.298], [-3.175, -7.853, -9.298], [-3.247, -5.248, -7.407], [-6.468, -5.25, -7.387], [-6.475, -0.008, -7.54], [-6.478, -1.986, -7.496], [-3.234, -1.988, -7.505], [-3.239, -0.009, -7.535], [-6.489, -7.24, -7.469], [-3.226, -7.241, -7.478], [-1.622, -4.595, -6.516], [-8.097, -9.849, -6.583], [-4.853, -4.593, -6.486], [-4.856, -9.847, -6.59], [-1.62, -2.618, -6.531], [-4.854, -2.618, -6.525], [-8.099, -7.877, -6.503], [-4.855, -7.874, -6.532], [-1.62, -5.221, -4.645], [-8.097, -7.203, -4.675], [-4.857, -5.234, -4.631], [-4.858, -7.215, -4.69], [-8.097, -10.443, -4.676], [-4.858, -1.969, -4.681], [-4.858, -10.44, -4.681], [-1.62, -1.97, -4.684], [-3.239, -7.831, -3.74], [-3.239, -9.811, -3.74], [-6.478, -7.831, -3.74], [-6.478, -9.811, -3.74], [-6.478, -2.605, -3.74], [-6.478, -4.585, -3.74], [-3.239, -2.605, -3.74], [-3.239, -4.585, -3.74], [-6.478, -5.218, -1.87], [-6.478, -7.198, -1.87], [-3.239, -5.218, -1.87], [-3.239, -7.198, -1.87], [-6.478, -10.444, -1.87], [-3.239, -1.973, -1.87], [-3.239, -10.444, -1.87], [-6.478, -1.973, -1.87], [-8.097, -7.831, -0.935], [-8.097, -9.811, -0.935], [-4.858, -7.831, -0.935], [-4.858, -9.811, -0.935], [-4.858, -2.605, -0.935], [-4.858, -4.585, -0.935], [-1.619, -2.605, -0.935], [-1.619, -4.585, -0.935], [-4.858, -5.218, 0.935], [-4.858, -7.198, 0.935], [-1.619, -5.218, 0.935], [-8.097, -7.198, 0.935], [-4.858, -10.444, 0.935], [-1.619, -1.973, 0.935], [-8.097, -10.444, 0.935], [-4.858, -1.973, 0.935], [-6.478, -7.831, 1.87], [-6.478, -9.811, 1.87], [-3.239, -7.831, 1.87], [-3.239, -9.811, 1.87], [-3.239, -2.605, 1.87], [-3.239, -4.585, 1.87], [-6.478, -2.605, 1.87], [-6.478, -4.585, 1.87], [-3.239, -5.218, 3.74], [-3.239, -7.198, 3.74], [-6.478, -5.218, 3.74], [-6.478, -7.198, 3.74], [-3.239, -10.444, 3.74], [-6.478, -1.973, 3.74], [-6.478, -10.444, 3.74], [-3.239, -1.973, 3.74], [-4.861, -7.831, 4.676], [-4.856, -9.812, 4.663], [-8.095, -7.833, 4.667], [-8.103, -9.81, 4.661], [-1.622, -2.603, 4.674], [-1.617, -4.583, 4.661], [-4.857, -2.619, 4.651], [-4.857, -4.597, 4.669], [-1.62, -0.008, 6.522], [-4.913, -0.007, 6.52], [-4.846, -5.236, 6.537], [-8.078, -5.225, 6.523], [-4.866, -1.979, 6.5], [-8.098, -7.203, 6.53], [-4.871, -7.214, 6.55], [-1.64, -1.988, 6.549], [-6.502, -9.791, 7.382], [-6.473, -2.63, 7.442], [-3.272, -9.824, 7.503], [-3.236, -7.843, 7.458], [-6.495, -7.809, 7.504], [-6.463, -4.615, 7.475], [-3.221, -4.603, 7.448], [-3.274, -2.631, 7.468], [-3.338, -0.031, 9.165], [-6.368, -1.949, 9.251], [-0.027, 0.008, 9.393], [-3.132, -5.249, 9.301], [-6.463, -5.265, 9.342], [-3.204, -7.226, 9.31], [-6.534, -7.243, 9.398], [-3.408, -1.999, 9.32], [-8.101, -9.793, 10.253], [-4.925, -2.704, 10.316], [-1.559, -4.545, 10.25], [-5.04, -10.2, 10.414], [-4.786, -4.736, 10.241], [-8.146, -7.82, 10.343], [-1.595, -2.27, 10.544], [-4.818, -7.939, 10.629], [-3.735, 0.052, 12.05], [-8.171, -4.875, 12.144], [-4.624, -5.007, 12.186], [-2.44, -7.228, 13.128], [-5.369, -2.601, 13.15], [-2.194, -2.712, 13.73], [-5.804, -6.827, 13.889], [-5.111, -9.784, 14.616], [-8.192, -9.955, 15.192], [-2.908, -5.256, 16.117], [-0.207, -2.15, 16.331], [-6.259, -8.396, 17.415], [-6.198, -5.287, 16.742], [-3.479, -1.583, 17.196], [-3.098, -8.295, 17.842], [-1.648, -3.775, 19.186], [-7.816, -10.449, 19.665], [-4.736, -7.219, 20.405], [-4.917, -3.728, 19.589], [-4.554, -10.74, 19.772], [-1.528, -6.834, 20.55]]}}], "notes_on_the_results": {"notes": ["in cell 1 one or more of the contact's atoms have at least four O neighbours, as in their oxide, which the mixed layer's thickness can miss; the barrier is that of this reacted interface", "at electron barriers under 0.37 eV the Fermi level is inside r²SCAN's own conduction band, whose electrons may hold the barrier up", "in its cell the two crystals have mixed, so the interface isn't abrupt: the barrier there is that of the mixed layer found, and not of the contact's own crystal and face, and the interface energy includes the heat of that reaction, as far as this thin cell and short search let it go", "the search could add or remove atoms at the chemical potentials given, as if from a reservoir, and the interface energy includes what that gained; had the two crystals been their only source, with pure elements left over, the same cells would give 0.19 J/m², or less if those elements reacted in turn", "in cell 1 the thin contact has sheared, changed its structure or lost its order, as most atoms in its middle have left its crystal's sites, and the interface energy includes what that gained"]}, "run_times": ["structure search with the learned potential PET-MAD (159 atoms): 739 s on 16 vCPUs (AMD EPYC).", "r²SCAN relaxation in our DFT code (159 atoms): 182 s on 16 vCPUs (Intel Xeon).", "r²SCAN single point in our DFT code (159 atoms): 1,032 s on 16 vCPUs (Intel Xeon)."]}